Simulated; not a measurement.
{"formula": "Sr3Ni2O6", "space_group": "R-3c", "property": "vacancy", "of": {"defect": "O vacancy", "charge": 0}, "method": {"name": "r²SCAN+U (U = 2.4 eV on Ni) supercell, relaxed in a fixed cell", "program": "dft", "known_error": ""}, "notes": ["It is in a ferromagnetic supercell of 88 atoms that repeats every 10.8 Å.", "With a U, the energy of elemental O has a shift that is fitted to measured formation enthalpies.", "In the compound the chemical potential of O is at most its element's, and wherever it is lower, the vacancy costs less by as much.", "Only the neutral defect was calculated, though in a crystal with a gap a charged one may cost less.", "The remaining notes are on the crystal's structure and ground state.", "In our tests on oxides of divalent Mn or Ni, the gap in r²SCAN with a U was mostly too narrow, by up to 1.8 eV.", "r²SCAN+U can choose the wrong magnetic order, or give one to a crystal that really has none."], "caution": "Some of these results are doubtful; see the notes after them.", "structure": {"cell": {"a": 9.486, "c": 10.777}, "sites": [["Sr", "18e", 0.3662, 0, 0.25], ["Ni", "6a", 0, 0, 0.25], ["Ni", "6b", 0, 0, 0], ["O", "36f", 0.0251, 0.1691, 0.3917]], "relaxed_in": "r²SCAN+U (U = 2.4 eV on Ni)", "starting_structure": "a guess, made by putting other elements into another crystal's structure, and relaxing or resizing it with learned potentials"}, "values": {"formation_energy_with_its_atom_put_in_its_element_eV": 2.33, "element_as": "O₂'s fitted energy", "change_of_net_moment_muB": 0.0}, "ground_state": {"method": "r²SCAN+U", "program": "dft", "energy_above_hull_meV_per_atom": 0, "magnetic_order": "ferromagnetic", "kind_of_order_is_decided_in_this_method": false}, "notes_on_the_results": {"notes": ["Relaxing moves the nearest atoms: 2 Ni by between 0.02 Å inwards and 0.23 Å outwards.", "The crystal's gap in r²SCAN+U is 1.73 eV, and the vacancy leaves 1.0 electrons in it, about 0.6 eV above the valence band. Further filled levels lie up to about 0.1 eV above the valence band.", "Taken as a simple anion's, the vacancy frees two electrons. A U can hold them on single atoms, so relaxations were started with them on chosen atoms, and with none chosen. In the lowest, they go mainly to 1 Ni at 1.9 Å and 1 Ni at 4.8 Å from the empty site. The moment within those atoms' spheres is 0.8 to 1.0 μB, against 0.0 in the crystal. Of the four starts, one ended in that state. The start on 1 Ni at 1.9 Å and 1 Ni at 2.1 Å ended with them on 1 Ni at 1.9 Å, 0.21 eV higher, and with a net moment of 14.0 μB in the cell against the lowest's 16.0. The start on 1 Ni at 1.9 Å and 1 Ni at 4.4 Å ended with them on 1 Ni at 1.9 Å and 1 Ni at 4.4 Å, 0.06 eV higher, and with a net moment of 14.0 μB in the cell against the lowest's 16.0. The start with none chosen ended with them partly on 1 Ni at 1.9 Å, 0.49 eV higher. Other placements may be lower.", "One O lies 6.5 Å away, about as far as the supercell reaches, yet its bond to one Ni, which is 4.8 Å from the defect, goes from 1.90 to 2.08 Å. So the distortion may be that of the defect and its copies together, and a lone one's may differ. A learned potential (PET-OMat) gave DFT its first guess, and found no other low minimum by pushing the atoms around this vacancy.", "The remaining notes are on the crystal's structure and ground state.", "The magnetic order is undecided, since the lowest states are too close to rank with confidence.", "The gap depends on the order: in r²SCAN+U and on the same k-points, another state, with opposed spins and no net moment, has a gap that is 0.06 eV wider."]}, "run_times": {"this_property": ["The learned potential PET-OMat, relaxations of a supercell with a vacancy (87 atoms, 1 defect position): 38 s on 16 vCPUs (AMD EPYC).", "r²SCAN+U relaxation in a fixed cell, 5 runs (4 k-points, spin-polarised): from 74 s (88 atoms, 5 steps) to 3.4 min (87 atoms, 9 steps) on 16 vCPUs (AMD EPYC), summing to 11 min.", "r²SCAN+U single point (22 atoms, 16 k-points, spin-polarised): 14 s on 4 vCPUs (AMD EPYC).", "r²SCAN+U single point, 2 runs (spin-polarised): 9 s (22 atoms, 108 k-points) and 3.8 min (87 atoms, 3×3×3 k-mesh) on 16 vCPUs (AMD EPYC).", "Together these used 4.2 vCPU-hours.", "Its runs, timed or not, include those on the perfect crystal, but not any shared ones behind its element's energy."]}}